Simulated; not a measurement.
{"formula": "KNaAgP", "space_group": "P2_1/m", "property": "relaxed structure and formation energy", "method": {"name": "r²SCAN+rVV10", "program": "dft"}, "notes": ["A learned potential took the relaxation's first steps, and DFT finished it. No distortion of lower symmetry was looked for, except any that an order of spins or orbitals brings, so the crystal may be unstable against one.", "The hull is built from a list of measured and predicted phases of these elements, in the same method. Most of those were relaxed by a learned potential and then loosely by DFT, which in a few left the potential's cell as it was.", "In our tests the cohesive energies of 22 transition metals missed by 0.4 eV per atom on average, and a compound carries its elements' errors in proportion.", "The formation energy is relative to bcc K, bcc Na, fcc Ag and black P (measured enthalpies usually start from red P or else from white P, which lies higher).", "Our list of phases has no other structure of this formula, so none was compared.", "The gap in r²SCAN+rVV10 is typically 20 to 30% too narrow, by our tests."], "structure": {"cell": {"a": 5.727, "b": 5.63, "c": 6.209, "beta": 102.64}, "sites": [["K", "2e", 0.4521, 0.25, 0.811], ["Na", "2e", 0.8189, 0.25, 0.4879], ["Ag", "2a", 0, 0, 0], ["P", "2e", 0.2415, 0.25, 0.2858]], "relaxed_in": "r²SCAN+rVV10", "before_relaxation": {"source": "a calculated one from the Open Quantum Materials Database", "space_group": "P2_1/m", "cell": {"a": 5.919, "b": 5.738, "c": 6.157, "beta": 102.22}, "sites": [["K", "2e", 0.4584, 0.25, 0.8081], ["Na", "2e", 0.8327, 0.25, 0.486], ["Ag", "2a", 0, 0, 0], ["P", "2e", 0.2423, 0.25, 0.2813]]}}, "values": {"formation_energy_eV_per_atom": -0.406, "energy_above_hull_meV_per_atom": 18, "cohesive_energy_eV_per_atom": 2.6, "band_gap_eV": 1.15, "gap_is_direct": false, "least_direct_gap_eV": 1.57, "density_g_per_cm3": 3.42, "volume_Å3_per_atom": 24.42, "magnetic_order": "none", "dimensions_of_bonding": 3, "is_polar": false, "nearest_neighbours_Å": {"Ag–P": 2.44, "Na–P": 2.96, "K–Na": 3.21}, "neighbours": {"K": "4 Na (1 at 3.21, 2 at 3.54 and 1 at 3.74 Å), 4 P (1 at 3.22, 1 at 3.42 and 2 at 3.44 Å), 4 Ag (2 at 3.38 and 2 at 3.40 Å) and 2 K at 3.63 Å", "Na": "4 P (1 at 2.96, 2 at 3.20 and 1 at 3.27 Å), 4 K (1 at 3.21, 2 at 3.54 and 1 at 3.74 Å), 4 Ag (2 at 3.42 and 2 at 3.69 Å) and 2 Na at 3.48 Å", "Ag": "2 P at 2.44 Å (180° apart), 2 Ag at 2.81 Å and 4 K (2 at 3.38 and 2 at 3.40 Å)", "P": "2 Ag at 2.44 Å (70° apart), 4 Na (1 at 2.96, 2 at 3.20 and 1 at 3.27 Å) and 4 K (1 at 3.22, 1 at 3.42 and 2 at 3.44 Å)"}, "lowest_mixture_of_other_formulas": [{"formula": "K2AgP", "space_group": "Cmcm", "share_of_atoms": 0.5, "formation_energy_eV_per_atom": -0.438, "structure_is_from": "the Materials Project"}, {"formula": "Na2AgP", "space_group": "Cmcm", "share_of_atoms": 0.5, "formation_energy_eV_per_atom": -0.41, "structure_is_by_analogy": true}], "energy_above_that_mixture_meV_per_atom": 18}, "notes_on_the_results": {"notes": ["Through its 4 P, Na shares edges with 4 Na, and corners with 4 Na (Na–P–Na 123 to 134°). That count leaves out K and Ag.", "No moments survive from a start with parallel spins.", "The band gap is indirect, from the zone-boundary point k = (0, 0, 0.5) to Γ. The least direct gap lies at Γ. Here k is in the reciprocal axes of the conventional cell."], "on_the_method": {"known_error": "On compounds with a large volume per atom in our tests, it missed measured formation enthalpies by 0.06 eV per atom and volumes by 1.7% on average. Its competing phases and elements may have used any of our builds. Put on one zero, their energies agreed within 0.13 meV per atom in nine of ten, but about one magnetic run in fifty ended in another state."}}, "run_times": {"relaxation_and_ground_state": ["The learned potential PET-MAD, first guess at the structure, which DFT may not use (8 atoms): 12 s on 4 vCPUs (Intel Xeon).", "r²SCAN+rVV10 single point, 2 runs (8 atoms): 12 s (48 k-points, spin-polarised) and 19 s (200 k-points) on 4 vCPUs (Intel Xeon).", "r²SCAN+rVV10 relaxation (8 atoms, 48 k-points, 7 steps): 21 s on 4 vCPUs (Intel Xeon).", "r²SCAN+rVV10 single point with band energies (8 atoms, 48 k-points, bands at 124 k-points): 8 s on 16 vCPUs (Intel Xeon).", "r²SCAN+rVV10 single point with band energies, 2 runs (8 atoms, 48 k-points): 9 s (bands at 10 k-points) and 12 s (bands at 20 k-points) on 4 vCPUs (Intel Xeon).", "Together these used 7.8 vCPU-minutes."]}}